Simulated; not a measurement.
{"formula": "Cs2NaMnBr6", "space_group": "P-3m1", "property": "band gap", "method": {"name": "HSE06, without phonons or spin–orbit coupling", "program": "The DFT code, with its own PAW data", "known_error": "We have no test on such magnets, and in our tests on 44 magnetic insulators of 3d metals HSE06 missed the measured gap by 0.7 eV on average."}, "notes": ["HSE06 can hold up moments and open a false gap in a compound that is really a metal, as many with one d electron or a mixed valence are.", "The remaining notes are on the crystal's structure and ground state.", "r²SCAN+U+rVV10 can choose the wrong magnetic order, or give one to a crystal that really has none."], "caution": "The crystal's structure or ground state is in some doubt; see the notes after the results.", "structure": {"cell": {"a": 7.461, "c": 6.706}, "sites": [["Cs", "2d", "1/3", "2/3", 0.2545], ["Na", "1a", 0, 0, 0], ["Mn", "1b", 0, 0, 0.5], ["Br", "6i", 0.166, 0.834, 0.7208]], "relaxed_in": "r²SCAN+U+rVV10 (U = 1.7 eV on Mn)", "starting_structure": "a calculated one from the Alexandria database"}, "values": {"band_gap_eV": 0.26, "gap_type": null, "least_direct_gap_eV": null, "sizes_of_the_largest_moments_within_atomic_spheres_μB": {"Mn": 4.23}}, "ground_state": {"method": "r²SCAN+U+rVV10", "program": "dft", "energy_above_hull_meV_per_atom": 29, "band_gap_eV": 0.0, "magnetic_order": "ferromagnetic", "kind_of_order_is_decided_in_this_method": false}, "notes_on_the_results": {"notes": ["By itself the majority spin has a gap of 0.26 eV, and the minority spin one of 4.46.", "The band edges were sought over the whole zone, but the least direct gap wasn't.", "HSE06's state is the lowest that the DFT code found in a search among other orbitals, spin states and valences, in the ground state's cell and magnetic order.", "It lies 3.9 meV per atom below the state that HSE06 reaches without a search, which has no gap.", "Its orbitals appear to be complex ones, which carry currents even without spin–orbit coupling, since the DFT code gave up the symmetry between k and −k for them.", "Exact exchange can favour those in a structure that is held symmetric, whereas a distortion might favour real orbitals, with another gap.", "The search can miss a lower state, and doesn't try orders of the charges or orbitals that need a larger cell.", "The gap is from a k-mesh of 64 points, and is 1% narrower on one of 216.", "The remaining notes are on the crystal's structure and ground state.", "The magnetic order is undecided, since the lowest states are too close to rank with confidence.", "The Mn ions lie on a symmetry axis and, by a rough count from the net moment, may have their d level partly filled. Uniform strains that split it led to no clearly lower state, but no run started from a Jahn–Teller distortion that alternates from ion to ion. So r²SCAN+U+rVV10 could have missed a gap that needs such a distortion, or an order of the orbitals or charges.", "The crystal comes out as a metal with its U, which suits insulators: a U favours moments, and an order of charges or orbitals that would open a gap can be missed."]}, "run_times": {"this_property": ["HSE06 single point (10 atoms, 4×4×4 k-mesh, spin-polarised): 2.8 min on 16 vCPUs (Intel Xeon).", "HSE06 search for a lower state of the electrons (10 atoms, 4×4×4 k-mesh, spin-polarised): 7.5 min on 16 vCPUs (Intel Xeon).", "HSE06 single point with a search for the band edges (10 atoms, 4×4×4 k-mesh, spin-polarised): 2.9 min on 16 vCPUs (Intel Xeon).", "HSE06 single point with a search for the band edges, on a denser k-mesh (10 atoms, 6×6×6 k-mesh, spin-polarised): 3.8 min on 16 vCPUs (Intel Xeon).", "Together these used 4.5 vCPU-hours."]}}